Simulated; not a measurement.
{"formula": "TiSi2", "space_group": "Cmcm", "property": "thermal expansion", "method": {"name": "the quasi-harmonic approximation to first order (Grüneisen's relation), by finite displacements in r²SCAN", "program": "The DFT code for the forces and stresses, with our own scripts for the phonons and their sums", "known_error": "In our test of r²SCAN on 24 metals, mostly elements, the mean coefficient near 300 K was typically 10% from the measured one, and nine in ten were within 27%, while along an axis r²SCAN and PBEsol differed by up to 7 × 10⁻⁶/K in seven metals, and by 17 in a layered one."}, "notes": ["The phonons are frozen waves at 4 special wavevectors, in supercells of up to 12 atoms, with the crystal pulled and pushed by up to 0.8%.", "The modes and the stiffness are kept as at 0 K, so above 300 K a real crystal's coefficient usually rises further than these do.", "The full quasi-harmonic approximation, which lets the crystal soften as it swells, is no surer than the first order. Here it takes each frequency as a straight line in the strain, which raised its value by 1 to 8% in our test on seven cubic crystals.", "In our test, a finer set of wavevectors typically moved the Grüneisen parameter of a group of modes by under 0.1, but by up to 0.4, and its mean frequency by up to 6%.", "In a metal the axes are much less sure than their mean.", "Left out are defects, melting and other changes of phase, and any anharmonicity beyond the modes' shift with strain.", "The electrons are smeared by 0.25 eV, which weakens any anomaly that comes from the Fermi surface.", "A mean coefficient is over the directions, and at one temperature unless a range is named. The bulk moduli are Reuss's bound. Those at 0 and 300 K are the static lattice's at those temperatures' volumes, so they have only the softening that comes from swelling. The modes are grouped by frequency, and their Grüneisen parameters are weighted by heat capacity. Those, the thermal pressures and any compliances are at the volume of 0 K with zero-point motion, and the mean coefficient is the thermal pressure over three times the modulus there."], "values": {"mean_linear_expansion_at_300_K_1e-6_per_K": 9.5, "expansion_by_axis_at_300_K_1e-6_per_K": {"a": 10.0, "b": 11.9, "c": 6.4}, "thermal_pressure_by_axis_at_300_K_MPa_per_K": {"a": 4.2, "b": 3.2, "c": 3.7}, "compliances_at_0_K_per_TPa": {"S11": 4.15, "S22": 5.68, "S33": 3.61, "S12": -0.94, "S13": -1.13, "S23": -0.71}, "mean_linear_expansion_by_temperature_1e-6_per_K": {"100 K": 3.5, "200 K": 7.8, "300 K": 9.5, "400 K": 10.2, "500 K": 10.5, "700 K": 10.9, "1000 K": 11.1, "1300 K": 11.2}, "mean_linear_expansion_from_300_to_1000_K_1e-6_per_K": 10.7, "fully_quasi_harmonic_expansion_at_300_K_1e-6_per_K": 9.8, "electrons_part_of_expansion_1e-6_per_K": 0.1, "mean_gruneisen_parameter_at_300_K": 1.45, "mean_frequency_by_third_of_the_modes_cm-1": {"lowest": 194, "middle": 295, "highest": 383}, "gruneisen_parameter_by_third_of_the_modes": {"lowest": 1.4, "middle": 1.5, "highest": 1.4}, "part_of_mean_expansion_by_third_of_the_modes_1e-6_per_K": {"lowest": 3.4, "middle": 3.3, "highest": 2.8}, "thermal_pressure_at_300_K_MPa_per_K": 3.6, "zero_point_swelling_percent_of_volume": 0.69, "volume_at_300_K_Å3_per_atom": 14.32, "density_at_300_K_g_per_cm3": 4.02, "static_bulk_modulus_GPa": 130, "bulk_modulus_at_0_K_GPa": 127, "bulk_modulus_at_300_K_GPa": 125, "heat_capacity_at_constant_pressure_at_300_K_J_per_K_mol_atoms": 21.5, "specific_heat_at_300_K_J_per_g_K": 0.621, "electrons_part_of_heat_capacity_J_per_K_mol_atoms": 0.2}, "measured": ["Measured on TiSi2 (Fddd): bulk modulus 148.9 GPa (single crystal, Hill average of Nakamura's measured elastic constants).", "Measured: density 3.9 g/cm³ (C49).", "Measured on TiSi2 (Fddd): heat capacity 65.5 J/(mol K) (298.15 K).", "Measured on TiSi2 (Fddd): heat capacity 65.49 J/(mol K) (298 K).", "Measured on TiSi2 (Cmcm): linear thermal expansion coefficient 10.9 10⁻⁶/K (film, 295 to 648 K, in situ substrate curvature on heating).", "Measured on TiSi2 (C49, Cmcm): linear thermal expansion coefficient 10.9 10⁻⁶/K (343 to 643 K, from film stress on Si and sapphire substrates, substrate curvature).", "Measured on TiSi2 (Fddd): volume 14.14 Å³/atom (diffraction)."], "structure": {"cell": {"a": 3.526, "b": 13.509, "c": 3.567}, "sites": [["Ti", "4c", 0, 0.1032, 0.25], ["Si", "4c", 0, 0.4417, 0.25], ["Si", "4c", 0, 0.7504, 0.25]], "relaxed_in": "r²SCAN", "starting_structure": "a calculated one from the Materials Project"}, "ground_state": {"method": "r²SCAN", "program": "dft", "energy_above_hull_meV_per_atom": 0, "magnetic_order": "none"}, "notes_on_the_results": {"notes": ["The wavevectors were chosen by the learned potentials PET-OMAD and PET-MAD, which give 10.0 and 10.2 × 10⁻⁶/K for the mean coefficient, on structures that the potentials relaxed and DFT didn't. In our tests such a set typically missed a denser one's mean coefficient by 1%, and one time in ten by 4%, and an axis by three times as much.", "No mode at these wavevectors has a negative Grüneisen parameter.", "In DFT the crystal passes our test of stability at the wavevectors that give these numbers, near the volume that zero-point motion gives it. It is stable throughout the zone in the learned potentials PET-OMAD, PET-MAD and PET-OMat, on structures that the potentials relaxed and DFT didn't.", "A separate calculation of its harmonic spectrum, by frozen waves, found no imaginary mode at its own wavevectors."]}, "run_times": {"this_property": ["The learned potential PET-OMAD, relaxation, and quasi-harmonic phonons in supercells (6-atom unit cell): 1.8 min on 4 vCPUs (AMD EPYC).", "The learned potential PET-MAD, relaxation, and quasi-harmonic phonons in supercells (6-atom unit cell): 2.0 min on 4 vCPUs (Intel Xeon).", "The learned potential PET-OMat, relaxation, and quasi-harmonic phonons in supercells (6-atom unit cell): 76 s on 4 vCPUs (Intel Xeon).", "r²SCAN single point, 22 runs (6 atoms, 1,050 k-points): 7 to 11 s each on 4 vCPUs (AMD EPYC), summing to 3.0 min.", "r²SCAN single point, 102 runs (12 atoms): from 6 s to 22 s (both of those: 160 k-points) on 16 vCPUs, summing to 15 min.", "Together these used 4.5 vCPU-hours."]}}